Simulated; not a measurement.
{"series": "A metal's adatom takes a ligand from the terrace and desorbs (the metal and its face: Re on Re(0001); the element that it takes: Cl; the atoms of that element that it already has: 2; its other ligands, which are O atoms: 0)", "what_changes": "the atoms of that element on the cell's terrace", "about": "These values are gathered from the members' own records, and the series may have further members that aren't given here. A pair of members is compared in the methods that have both. The methods disagree on it if two put it in opposite orders, each by more than any stated margin, and it's otherwise too close to tell if one is within that margin. Signs are counted likewise. A percentage is null where the mean size is within the margin. Agreement between methods doesn't show that they're right.", "quantities": [{"quantity": "the barrier to the ligand's uptake, from the lowest earlier minimum, in eV", "methods_and_checks": ["Plane-wave PAW DFT on slabs in the DFT code, with no zero-point terms. A learned potential proposed the structures, r²SCAN+rVV10 converged them, and any other method is a single point on those. This sort of step hasn't been checked against measurements. In a related check of 14 measured bonds of H, O, Cl and I atoms to metals, r²SCAN+rVV10 overbound by a mean 12% (28% in the four with a halogen), where RPBE erred by 5%. RPBE has no dispersion term, so can put a state that dispersion binds, as it does a large adsorbed molecule, far too high. The methods' agreement is therefore also counted without it. Each member's path starts from just one arrangement. So a difference of several tenths of an eV, or as much as a barrier itself, may only reflect the side from which the ligand comes, or a missed path."], "members": [{"member": "1", "note": "Its own record lists a doubt. It counts from a form of the surface 0.12 eV below the prepared one. The barrier counts from before a move of 4.1 Å to the path's start, whose own saddle wasn't located. ", "r²SCAN+rVV10": 1.28, "rev-vdW-DF2": 1.15, "RPBE": 0.98}, {"member": "4", "note": "Only a part of the step has a saddle. One of its adsorbed product's ligands still sits in a hollow of the terrace."}, {"member": "6", "note": "Its own record lists a doubt. It counts from a form of the surface 0.26 eV below the prepared one. Its path ends 0.42 eV above the lowest adsorbed product found.", "r²SCAN+rVV10": 1.01, "rev-vdW-DF2": 0.74, "RPBE": 0.63}], "agreement": {"margin": 0.03, "all methods but RPBE": {"on_each_member's_sign": {"agree": 2, "disagree": 0}, "on_each_pair's_order": {"agree": 1, "disagree": 0}}, "all methods": {"on_each_member's_sign": {"agree": 2, "disagree": 0}, "on_each_pair's_order": {"agree": 1, "disagree": 0}}, "rev-vdW-DF2 against r²SCAN+rVV10": {"on_each_member's_sign": {"agree": 2, "disagree": 0}, "on_each_pair's_order": {"agree": 1, "disagree": 0}, "mean_difference": -0.2, "mean_absolute_difference_as_percent_of_the_mean_size": 17.5, "mean_absolute_difference_in_changes_between_members_as_percent_of_their_mean_size": 51.9}, "RPBE against r²SCAN+rVV10": {"on_each_member's_sign": {"agree": 2, "disagree": 0}, "on_each_pair's_order": {"agree": 1, "disagree": 0}, "mean_difference": -0.34, "mean_absolute_difference_as_percent_of_the_mean_size": 29.7, "mean_absolute_difference_in_changes_between_members_as_percent_of_their_mean_size": 29.6}}}, {"quantity": "the reaction energy of the ligand's uptake, to the lowest adsorbed product found, in eV", "methods_and_checks": ["Plane-wave PAW DFT on slabs in the DFT code, with no zero-point terms. A learned potential proposed the structures, r²SCAN+rVV10 converged them, and any other method is a single point on those. This sort of step hasn't been checked against measurements. In a related check of 14 measured bonds of H, O, Cl and I atoms to metals, r²SCAN+rVV10 overbound by a mean 12% (28% in the four with a halogen), where RPBE erred by 5%. RPBE has no dispersion term, so can put a state that dispersion binds, as it does a large adsorbed molecule, far too high. The methods' agreement is therefore also counted without it."], "members": [{"member": "1", "note": "Its own record lists a doubt. It counts from a form of the surface 0.12 eV below the prepared one.", "r²SCAN+rVV10": 1.18, "rev-vdW-DF2": 1.13, "RPBE": 1.06}, {"member": "4", "note": "Its own record lists a doubt. One of its adsorbed product's ligands still sits in a hollow of the terrace.", "r²SCAN+rVV10": 0.87, "rev-vdW-DF2": 0.78, "RPBE": 0.52}, {"member": "6", "note": "Its own record lists a doubt. It counts from a form of the surface 0.26 eV below the prepared one.", "r²SCAN+rVV10": 0.56, "rev-vdW-DF2": 0.4, "RPBE": 0.29}], "agreement": {"margin": 0.03, "all methods but RPBE": {"on_each_member's_sign": {"agree": 3, "disagree": 0}, "on_each_pair's_order": {"agree": 3, "disagree": 0}}, "all methods": {"on_each_member's_sign": {"agree": 3, "disagree": 0}, "on_each_pair's_order": {"agree": 3, "disagree": 0}}, "rev-vdW-DF2 against r²SCAN+rVV10": {"on_each_member's_sign": {"agree": 3, "disagree": 0}, "on_each_pair's_order": {"agree": 3, "disagree": 0}, "mean_difference": -0.1, "mean_absolute_difference_as_percent_of_the_mean_size": 11.5, "mean_absolute_difference_in_changes_between_members_as_percent_of_their_mean_size": 17.7}, "RPBE against r²SCAN+rVV10": {"on_each_member's_sign": {"agree": 3, "disagree": 0}, "on_each_pair's_order": {"agree": 3, "disagree": 0}, "mean_difference": -0.247, "mean_absolute_difference_as_percent_of_the_mean_size": 28.4, "mean_absolute_difference_in_changes_between_members_as_percent_of_their_mean_size": 37.1}}}, {"quantity": "the desorption energy of the lowest adsorbed product found, in eV", "methods_and_checks": ["Plane-wave PAW DFT on slabs in the DFT code, with no zero-point terms. A learned potential proposed the structures, r²SCAN+rVV10 converged them, and any other method is a single point on those. This sort of step hasn't been checked against measurements. In a related check of 14 measured bonds of H, O, Cl and I atoms to metals, r²SCAN+rVV10 overbound by a mean 12% (28% in the four with a halogen), where RPBE erred by 5%. RPBE has no dispersion term, so can put a state that dispersion binds, as it does a large adsorbed molecule, far too high. The methods' agreement is therefore also counted without it."], "members": [{"member": "1", "note": "Its own record lists a doubt.", "r²SCAN+rVV10": 5.49, "rev-vdW-DF2": 5.42, "RPBE": 3.55}, {"member": "4", "note": "Its own record lists a doubt. One of its adsorbed product's ligands still sits in a hollow of the terrace.", "r²SCAN+rVV10": 5.39, "rev-vdW-DF2": 5.49, "RPBE": 3.61}, {"member": "6", "note": "Its own record lists a doubt.", "r²SCAN+rVV10": 5.34, "rev-vdW-DF2": 5.29, "RPBE": 3.28}], "agreement": {"margin": 0.03, "all methods but RPBE": {"on_each_member's_sign": {"agree": 3, "disagree": 0}, "on_each_pair's_order": {"agree": 2, "disagree": 1}}, "all methods": {"on_each_member's_sign": {"agree": 3, "disagree": 0}, "on_each_pair's_order": {"agree": 2, "disagree": 1}}, "rev-vdW-DF2 against r²SCAN+rVV10": {"on_each_member's_sign": {"agree": 3, "disagree": 0}, "on_each_pair's_order": {"agree": 2, "disagree": 1}, "mean_difference": -0.00667, "mean_absolute_difference_as_percent_of_the_mean_size": 1.4, "mean_absolute_difference_in_changes_between_members_as_percent_of_their_mean_size": 113.3}, "RPBE against r²SCAN+rVV10": {"on_each_member's_sign": {"agree": 3, "disagree": 0}, "on_each_pair's_order": {"agree": 2, "disagree": 1}, "mean_difference": -1.93, "mean_absolute_difference_as_percent_of_the_mean_size": 35.6, "mean_absolute_difference_in_changes_between_members_as_percent_of_their_mean_size": 186.7}}}, {"quantity": "the reaction energy, to the product in the gas, in eV", "methods_and_checks": ["Plane-wave PAW DFT on slabs in the DFT code, with no zero-point terms. A learned potential proposed the structures, r²SCAN+rVV10 converged them, and any other method is a single point on those. This sort of step hasn't been checked against measurements. In a related check of 14 measured bonds of H, O, Cl and I atoms to metals, r²SCAN+rVV10 overbound by a mean 12% (28% in the four with a halogen), where RPBE erred by 5%. RPBE has no dispersion term, so can put a state that dispersion binds, as it does a large adsorbed molecule, far too high. The methods' agreement is therefore also counted without it."], "members": [{"member": "1", "note": "Its own record lists a doubt. It counts from a form of the surface 0.12 eV below the prepared one.", "r²SCAN+rVV10": 6.67, "rev-vdW-DF2": 6.55, "RPBE": 4.6}, {"member": "4", "note": "Its own record lists a doubt. One of its adsorbed product's ligands still sits in a hollow of the terrace.", "r²SCAN+rVV10": 6.26, "rev-vdW-DF2": 6.26, "RPBE": 4.14}, {"member": "6", "note": "Its own record lists a doubt. It counts from a form of the surface 0.26 eV below the prepared one.", "r²SCAN+rVV10": 5.89, "rev-vdW-DF2": 5.69, "RPBE": 3.57}], "agreement": {"margin": 0.03, "all methods but RPBE": {"on_each_member's_sign": {"agree": 3, "disagree": 0}, "on_each_pair's_order": {"agree": 3, "disagree": 0}}, "all methods": {"on_each_member's_sign": {"agree": 3, "disagree": 0}, "on_each_pair's_order": {"agree": 3, "disagree": 0}}, "rev-vdW-DF2 against r²SCAN+rVV10": {"on_each_member's_sign": {"agree": 3, "disagree": 0}, "on_each_pair's_order": {"agree": 3, "disagree": 0}, "mean_difference": -0.107, "mean_absolute_difference_as_percent_of_the_mean_size": 1.7, "mean_absolute_difference_in_changes_between_members_as_percent_of_their_mean_size": 25.6}, "RPBE against r²SCAN+rVV10": {"on_each_member's_sign": {"agree": 3, "disagree": 0}, "on_each_pair's_order": {"agree": 3, "disagree": 0}, "mean_difference": -2.17, "mean_absolute_difference_as_percent_of_the_mean_size": 34.6, "mean_absolute_difference_in_changes_between_members_as_percent_of_their_mean_size": 32.1}}}]}